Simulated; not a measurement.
{"formula": "Ag6NiF12", "space_group": "R-3", "property": "band gap", "method": {"name": "HSE06, without phonons or spin–orbit coupling", "program": "dft", "known_error": "In our tests HSE06 and r²SCAN disagreed on which magnets are half-metals, as on Co₂MnSi and Co₂FeSi, and we have no test of one spin's gap against measurement."}, "notes": ["HSE06 exaggerates a metal's splitting of the spins, and can make a half-metal of one that really has no such gap, or no moments.", "The calculation keeps the crystal's symmetry, so it could miss a gap that needs orbitals or charges to order, or atoms to pair.", "The remaining notes are on the crystal's structure and ground state.", "r²SCAN+U can choose the wrong magnetic order, or give one to a crystal that really has none."], "caution": "The crystal's structure or ground state is in some doubt; see the notes after the results.", "values": {"band_gap_eV": 0.0, "gap_of_one_spin_eV": 4.26, "sizes_of_the_largest_moments_within_atomic_spheres_μB": {"Ni": 1.67, "Ag": 0.42, "F": 0.15}}, "structure": {"cell": {"a": 10.104, "c": 9.097}, "sites": [["Ag", "18f", 0.0541, 0.2556, 0.657], ["Ni", "3a", 0, 0, 0], ["F", "18f", 0.0453, 0.1822, 0.8823], ["F", "18f", 0.0207, 0.2393, 0.4096]], "relaxed_in": "r²SCAN+U (U = 2.4 eV on Ni)", "starting_structure": "a calculated one from the Alexandria database"}, "ground_state": {"method": "r²SCAN+U", "program": "dft", "energy_above_hull_meV_per_atom": 14, "band_gap_eV": 0.0, "magnetic_order": "ferrimagnetic"}, "notes_on_the_results": {"notes": ["It is a half-metal in HSE06: the majority spin has a gap of 4.26 eV, with the Fermi level about 1.4 eV above the gap's lower edge.", "In r²SCAN+U it is a half-metal too.", "The remaining notes are on the crystal's structure and ground state.", "The crystal comes out as a metal with its U, which suits insulators: a U favours moments, and an order of charges or orbitals that would open a gap can be missed."]}, "run_times": {"this_property": ["HSE06 single point with band energies (19 atoms, 4×4×4 k-mesh, bands at 9 k-points, spin-polarised): 7.2 min on 16 vCPUs (AMD EPYC).", "HSE06 single point with band energies (19 atoms, 4×4×4 k-mesh, bands at 9 k-points, spin-polarised): 4.3 min on 32 vCPUs (AMD EPYC).", "PBEsol+U single point, 2 runs (19 atoms, 3×3×3 k-mesh, spin-polarised): 8 to 9 s each on 4 vCPUs (AMD EPYC).", "PBEsol+U search for the lowest filling of the orbitals (19 atoms, 3×3×3 k-mesh, spin-polarised, light settings): 11 s on 4 vCPUs (AMD EPYC).", "Together these used 4.2 vCPU-hours."]}}